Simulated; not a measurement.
{"formula": "Zn2GeSiN4", "space_group": "I-4", "property": "surface energy and band edges", "of": {"face": "(1 0 1)", "terminations": ["half a plane of Zn, with N at 0.69 Å and Ge at 0.99 Å beneath it as cut", "half a plane of Zn, with N at 0.56 Å beneath it as cut"]}, "method": {"name": "r²SCAN on a slab", "program": "dft"}, "notes": ["The cut leaves half of one plane on each side, and a face that ends in a whole plane can have very different values.", "The cut breaks 13.9 Zn–N (2.03 to 2.04 Å) and 4.6 Ge–N (1.86 Å) bonds per nm², for the two new faces together.", "The slab's two sides differ, so its energy and stress are their means, and any pair of numbers is in the order of the terminations.", "The slab is bare and stoichiometric. A learned potential (PET-OMat) chose its cut.", "The remaining notes are on the crystal's structure and ground state.", "The gap in r²SCAN is typically 20 to 30% too narrow, by our tests."], "caution": "Some of these results are doubtful; see the notes after them.", "values": {"mean_surface_energy_J_per_m2": null, "ionisation_energy_eV": null, "electron_affinity_eV": null}, "structure": {"cell": {"a": 4.496, "c": 8.515}, "sites": [["Zn", "2a", 0, 0, 0], ["Zn", "2c", 0, 0.5, 0.25], ["Ge", "2b", 0, 0, 0.5], ["Si", "2d", 0, 0.5, 0.75], ["N", "8g", 0.2059, 0.2607, 0.6299]], "relaxed_in": "r²SCAN", "starting_structure": "a calculated one from the Open Quantum Materials Database", "slab": {"atoms": 80, "thickness_A": 19.9, "surface_cell": {"a": 5.31, "b": 8.29, "gamma": 100.5}}}, "ground_state": {"method": "r²SCAN", "program": "dft", "energy_above_hull_meV_per_atom": 9, "magnetic_order": "none"}, "notes_on_the_results": {"notes": ["As cut, the slab has an electric field inside, from a polar cut or from charge that passes between its sides, and it wasn't relaxed. Another termination of this face needn't have one. Such a field tilts a slab's levels, and makes its energy depend on its thickness. So its figures are unreliable, and none is given as a value."], "on_the_method": {"known_error": "None applies, since it gives no value."}}, "run_times": {"this_property": ["The learned potential PET-OMat, first guess at the structure, which DFT may not use (8 atoms): 9 s on 4 vCPUs (AMD EPYC).", "The learned potential PET-OMat, screening and relaxations of candidate slabs, 4 runs (at most 128 atoms): from 56 s (1 face) to 12 min (14 faces) on 16 vCPUs, summing to 16 min.", "r²SCAN single point, 21 runs: from 15 s (32 atoms, 16 k-points, cell with vacuum) to 9.7 min (112 atoms, 49 k-points, cell with vacuum) on 16 vCPUs (AMD EPYC), summing to 37 min.", "r²SCAN single point, 7 runs: from 10 s (8 atoms, 128 k-points) to 25 s (16 atoms, 96 k-points) on 4 vCPUs (AMD EPYC), summing to 2.1 min.", "r²SCAN relaxation in a fixed cell, 5 runs (cell with vacuum): from 20 s (32 atoms, 16 k-points, 5 steps) to 2.3 min (80 atoms, 36 k-points, 6 steps) on 16 vCPUs (AMD EPYC), summing to 4.9 min.", "r²SCAN single point with band energies (48 atoms, 16 k-points, bands at 38 k-points, cell with vacuum): 53 s on 16 vCPUs (AMD EPYC).", "r²SCAN single point with band energies (8 atoms, 75 k-points, bands at 1 k-point): 8 s on 4 vCPUs (AMD EPYC).", "HSE06 single point with band energies (8 atoms, 75 k-points, bands at 3 k-points): 15 s on 16 vCPUs (AMD EPYC).", "HSE06 single point, 2 runs (cell with vacuum): 3.9 min (32 atoms, 9 k-points) and 39 min (48 atoms, 16 k-points) on 16 vCPUs (AMD EPYC).", "Together these used 27 vCPU-hours.", "These runs were for 6 cuts of its faces together."]}}